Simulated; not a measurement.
{"formula": "Sr3Pd2Sb4", "space_group": "C2/m", "property": "orbital make-up of the electronic states", "method": {"name": "r²SCAN+rVV10, with Löwdin's projections of the states", "program": "our DFT code", "known_error": "In our tests on 61 crystals, our DFT code and VASP agreed within 0.05 eV on a centre and 1 point on a share nine times in ten, but another choice of orbitals often changes a share by 10 to 60% of itself, and typically moves a centre by 0.1 eV, or by 0.3 for an early metal's d and 0.7 for a metal's p."}, "notes": ["Our DFT code projects the states on free atoms' orbitals, made orthogonal by Löwdin's method, and our own script averages over energy, so counts and shares are approximate.", "A shell's centre is the mean energy of the middle 80% of its filled states, over all its element's atoms, and its marks are the means around their 10% and 90% points. Its count includes its share of the bonds, so a formally empty shell has one too.", "Energies are from the Fermi level, and states are counted down to −12 eV, or −17 for Sb 5s and Sb 5p. A shell may have gaps between its marks, so its centre is a mean and needn't be a level. Weight in a distant band can pull a mark far out, and the centre too.", "Densities of states are of both spins, and are converged to about 5%, except beside narrow peaks and in dips. Those at the Fermi level are averaged over about 0.1 eV, so beside a steep edge they take in its tail.", "The rest of the states lies in shells that aren't named, such as most elements' outer s, or in no orbital, as between the atoms. Most metals' empty p shells aren't projected on, so their neighbours' counts and shares take in part of that weight.", "The empty d shell of Sr is projected on for the shares, and not for the counts.", "The d shell of Sr is wide enough to take in part of the neighbours' states, so its weight at the Fermi level can be too high.", "These states are calculated without spin–orbit coupling, which would split Sb 5p."], "values": {"filled_shells": {"Pd 4d": {"electrons_per_atom": 9.5, "centre_eV": -3.12, "lower_mark_eV": -4.4, "upper_mark_eV": -1.5}, "Sb 5s": {"electrons_per_atom": 1.7, "centre_eV": -9.55, "lower_mark_eV": -10.8, "upper_mark_eV": -5.1}, "Sb 5p": {"electrons_per_atom": 4.0, "centre_eV": -2.88, "lower_mark_eV": -4.8, "upper_mark_eV": -0.7}}, "states_at_the_fermi_level_per_eV_per_atom": 0.45, "mean_states_per_eV_per_atom_in_ranges_from_the_fermi_level": {"−1.5 to 0 eV": 0.53, "−0.3 to 0 eV": 0.44, "0 to 0.3 eV": 0.44, "0 to 1.5 eV": 0.36}, "shares_at_the_fermi_level_percent": {"Sb 5p": 50, "Sr 4d": 23, "Pd 4d": 17, "Sb 5s": 4, "the rest": 7}, "states_at_the_fermi_level_per_eV_per_atom_of_its_element": {"Sr 4d": 0.31, "Pd 4d": 0.35, "Sb 5s": 0.036, "Sb 5p": 0.5}}, "structure": {"cell": {"a": 11.882, "b": 4.703, "c": 8.979, "beta": 103.36}, "sites": [["Sr", "2a", 0, 0, 0], ["Sr", "4i", 0.3813, 0, 0.3036], ["Pd", "4i", 0.296, 0, 0.6073], ["Sb", "4i", 0.0901, 0, 0.3938], ["Sb", "4i", 0.2909, 0, 0.912]], "relaxed_in": "r²SCAN+rVV10", "starting_structure": "a calculated one from the Alexandria database"}, "ground_state": {"method": "r²SCAN+rVV10", "program": "our DFT code", "energy_above_hull_meV_per_atom": 56, "magnetic_order": "none"}, "notes_on_the_results": {"notes": ["Within 1.5 eV of the Fermi level the density of states, per eV and atom and averaged over about 0.1 eV, is highest (0.86) at −1.40 eV. Within 1.5 eV of the Fermi level it is lowest (0.23) at +0.55 eV.", "The remaining notes are on the crystal's structure and ground state.", "Another structure of this formula, one from Alexandria in space group C2/m too but with its atoms arranged differently, lies 20 meV per atom below the crystal."]}, "run_times": {"this_property": ["Our DFT code, r²SCAN+rVV10 single point with density of states, 2 runs (9 atoms, 256 k-points, 1,800-point k-mesh for the density of states): 49 s each on 16 vCPUs (AMD EPYC).", "Of these, the runs added for the analysis of the shells (methods run: r²SCAN+rVV10) used 13 vCPU-minutes.", "Of these, the runs added for the analysis of the Fermi level (methods run: r²SCAN+rVV10) used 13 vCPU-minutes.", "A calculation may also rest on runs that weren't added for it."]}}